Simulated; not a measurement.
{"step": "Ti(NH2)CpCl* → Ti(NH2)(Cp)* + Cl*", "abbreviations": {"Cp": "cyclopentadienyl, C5H5"}, "face": "TiN(100)", "about": "Part of a network of reactions for the thermal atomic layer deposition of TiN on itself. The slab was cut from the crystal at rev-vdW-DF2's lattice (a = 4.230 Å), and is 6.4 Å thick, with its lowest 50% of atoms held and N and Ti outermost. In rev-vdW-DF2 it had the lowest surface energy of 6 endings with the film's own formula, of 6 low-index faces that aren't polar, each in its smallest cell. In rev-vdW-DF2's tests of this slab with Cl, CO and an adatom, a finer k-mesh than the energies' moved an energy of adsorption by up to 0.03 eV (1.4%), a wider cell (where the site was the same) by 0.010 eV (0.5%), and more held layers by 0.12 eV (6.2%), where the percentages are of those energies' mean size. Its low work function can bring the program's warning of density in the vacuum, but 7.5 Å more vacuum moved the energies of NH₃, NH₂ and Br by under 0.001 eV (0.1% of their binding). Vibrations are taken on a rigid slab, so by the reduced mass the stretch of a bond to one of its N, other than H's, can be a quarter or more too low.", "method": "Plane-wave PAW DFT in our DFT code. rev-vdW-DF2 made the structures and vibrations, from starts that learned potentials proposed, and r²SCAN+rVV10, optB88-vdW and RPBE are single points on those structures. optB88-vdW is close kin to rev-vdW-DF2, so their agreement shows little, and RPBE has no dispersion, so it binds large fragments too weakly. A star marks what is adsorbed. Each fragment is alone in its cell on a clean face, where a film that grows is crowded and rough. Energies are electronic, with no zero-point energy unless they say so. The slab is Ti48N48, with its lowest 48 atoms held, in a cell of 1.07 nm² by 25 Å, with a dipole correction. Its k-mesh is 2×2 shifted for structures and 3×3 for energies, which are extrapolated from a Gaussian smearing of 0.2 eV. Each energy had a search for lower electronic states. rev-vdW-DF2's also tested for a magnet, and the other methods have spin only where it found one. Wavenumbers are with the slab held still, so by the reduced mass the stretch of a bond to one of its atoms is too low, by up to about half where that atom is much the lighter. Reactants and products are each at their lowest found, and apart, from runs that aren't among those timed here. Atoms count as bonded within 1.22 times the sum of their covalent radii plus 0.1 Å, and hollows of different stacking aren't told apart.", "search": "The learned potential PET-MAD began 18 scans and 40 guesses with the bonds half made, and refined the lowest, which it also tried at 24 other places. Another learned potential climbed from 32 copies of the lowest tops. DFT tried 3 of the lowest paths, and a lower one may exist. Moves between sites and conformers are taken to be faster than the step. One calculator jumped between all these structures, which is the likely cause of any warning on its trajectory's energy.", "known_errors": ["Against 15 barriers of small molecules on Ru, Rh, Ir and NiAl, derived from measurements (three are those of functionals that match molecular beams, one of them RPBE), the mean absolute error was 0.41 eV (46% of the mean size) in rev-vdW-DF2, 0.50 (55%) in r²SCAN+rVV10, 0.35 (39%) in optB88-vdW and 0.16 (18%) in RPBE. On average rev-vdW-DF2 put the 7 from the gas 0.56 eV (77%) too low, the 5 splittings on the surface 0.29 eV (31%) too low and the 3 recombinations 0.28 eV (22%) too high. In rev-vdW-DF2, 29 differences between them of over 0.2 eV (0.87 on average) were 58% off, and 86% had the right sign. So rev-vdW-DF2 missed our pass mark (0.2 eV and 25%, with differences under 50% off and 85% right in sign). RPBE met it. Trends between faces are barely tested. No measured case had a halogen, a precursor or a large ligand, or was on Mo or a silicide.", "In all 26 whole reactions that were checked against tabulated enthalpies (of metal halides, carbonyls and RuO₄), all four methods put the way from the gaseous precursor to the film too far uphill, by a mean 1.6 to 1.9 eV a molecule (47% to 57% of the mean size). Their spread doesn't show this error, and how it's shared among the steps is unknown.", "A random 162 steps were searched again on PET-MAD alone, about three times as hard and from another seed. In rev-vdW-DF2 its top was over 0.1 eV lower (about 14% of a typical barrier) in 24, and that much higher in 11. Only 10 of the lower ones were converged saddles that lead to the products, and those were at most 0.5 eV lower.", "As a test of the program alone, VASP made r²SCAN+rVV10 single points on the same structures for 1099 steps of smaller fragments without spin. Its barriers differed from our DFT code's by a mean 0.004 eV (0.6% of their mean size), and by at most 0.03."], "outcome": "The top is a saddle that was converged on DFT's forces, with a negative curvature along its mode. DFT relaxations from its two sides gave the structures before and after it. Those could stop at 0.05 eV/Å, so either may be a shelf and no true minimum.", "top_above_the_reactants_eV": {"rev-vdW-DF2": 0.84, "r²SCAN+rVV10": 0.7, "optB88-vdW": 0.8, "RPBE": 0.72, "range": "0.14 eV, 18% of their mean size (0.14 eV without RPBE)"}, "reaction_energy_eV": {"rev-vdW-DF2": 0.75, "r²SCAN+rVV10": 0.64, "optB88-vdW": 0.71, "RPBE": 0.53, "range": "0.22 eV, 33% of their mean size (0.11 eV without RPBE)", "signs": "agree"}, "rates": {"about": "By transition-state theory, at kT/h over the highest in free energy of the top and the two sides, with no tunnelling, diffusion or count of equivalent paths. Where two fragments meet, a constant is per site, and is to be multiplied by both coverages. The adsorbate's atoms vibrate harmonically on a rigid slab, with imaginary modes and those under 50 cm⁻¹ raised to that, which understates the entropy of what is loosely bound.", "°C": [200, 300, 400], "forward": {"rev-vdW-DF2_zero_point_change_to_the_top_eV": -0.03, "rev-vdW-DF2_prefactor_over_the_top_at_300_°C_per_s": "8.0e+12", "log10_rate_constant_per_s": {"rev-vdW-DF2": [4.2, 5.7, 6.8], "r²SCAN+rVV10": [5.8, 7.0, 7.9], "optB88-vdW": [4.7, 6.1, 7.2], "RPBE": [5.5, 6.9, 7.8], "range": [1.6, 1.3, 1.1], "range_without_RPBE": [1.6, 1.3, 1.1]}}, "backward": {"rev-vdW-DF2_zero_point_change_to_the_top_eV": 0.01, "rev-vdW-DF2_prefactor_over_the_top_at_300_°C_per_s": "2.1e+12", "log10_rate_constant_per_s": {"rev-vdW-DF2": [11.3, 11.5, 11.6], "r²SCAN+rVV10": [11.6, 11.8, 11.9], "optB88-vdW": [11.3, 11.5, 11.6], "RPBE": [10.2, 10.6, 10.9], "range": [1.4, 1.2, 1.0], "range_without_RPBE": [0.3, 0.3, 0.3]}}}, "in_rev-vdW-DF2": {"apart": {"Ti(NH2)CpCl*": "Ti to 1 N and 4 Ti; Cl to 1 Ti; N to 1 Ti", "Ti(NH2)(Cp)*": "Ti to 1 N and 4 Ti; N to 1 Ti", "Cl*": "Cl to 1 Ti"}, "along_the_path": {"before": {"eV_against_the_top_on_the_structures_mesh": -0.85, "parting_Ti1–Cl12_Å": 2.37, "bonded": "Ti to 1 N and 4 Ti; Cl to 1 Ti; N to 1 Ti"}, "top": {"eV_against_the_top_on_the_structures_mesh": 0.0, "parting_Ti1–Cl12_Å": 3.48, "bonded": "Ti to 1 N and 4 Ti; Cl to 2 Ti; N to 1 Ti"}, "after": {"eV_against_the_top_on_the_structures_mesh": -0.19, "parting_Ti1–Cl12_Å": 4.6, "bonded": "Ti to 1 N and 4 Ti; Cl to 1 Ti; N to 1 Ti"}}, "at_the_top": {"bonds_to_the_slab_Å": {"Ti1–N(s)": [1.97], "Ti1–Ti(s)": [2.91, 2.97, 3.08, 3.09], "Cl12–Ti(s)": [2.68, 2.91], "N13–Ti(s)": [2.18]}, "own_bonds_Å": {"Ti1–C2": 2.39, "Ti1–C4": 2.36, "C2–C4": 1.42, "Ti1–C6": 2.34, "C4–C6": 1.43, "Ti1–C8": 2.35, "C6–C8": 1.43, "Ti1–C10": 2.38, "C2–C10": 1.42, "C8–C10": 1.42, "Ti1–N13": 2.04}, "bader_charge_e": -0.42, "bader_charges_e": {"Ti1": 1.45, "C2": -0.13, "C4": -0.17, "C6": -0.25, "C8": -0.15, "C10": -0.13, "Cl12": -0.73, "N13": -1.27}, "work_function_eV": {"clean": 3.17, "with_it": 3.56}, "d_band_centre_of_the_bonded_atoms_when_clean_eV": 0.79, "moment_of_the_cell_μB": 0.93, "largest_move_of_a_slab_atom_Å": 0.15, "wavenumbers_cm-1": "71i 53 78 88 92 112 134 153 177 199 286 319 336 396 469 530 593 597 601 677 766 774 805 821 826 879 889 988 992 1039 1050 1109 1234 1341 1349 1410 1414 1453 3026 3127 3137 3144 3151 3326 3442", "structure_Å": "Ti1 0.00 0.00 2.00; C2 -0.73 0.65 4.18; H3 -0.16 1.38 4.75; C4 -1.76 0.96 3.25; H5 -2.15 1.94 3.03; C6 -2.21 -0.28 2.69; H7 -3.11 -0.41 2.08; C8 -1.45 -1.34 3.27; H9 -1.55 -2.40 3.05; C10 -0.54 -0.76 4.20; H11 0.21 -1.30 4.76; Cl12 1.78 -2.97 2.35; N13 1.98 0.45 2.16; H14 2.50 -0.34 2.57; H15 2.30 1.32 2.60; Ti(s) 2.03 0.48 -0.02; Ti(s) -2.23 -0.38 -0.09; Ti(s) 0.36 -2.12 -0.05; Ti(s) -0.53 2.20 -0.10; N(s) -0.09 0.04 0.04; Ti(s) 2.79 -3.67 -0.04"}}, "run_times": ["a search for a fragment's poses with the learned potential PET-MAD (111 atoms): 683 s on 16 vCPUs (AMD EPYC).", "a search for a step's saddles with the learned potential PET-MAD (111 atoms): 1,127 s on 16 vCPUs (AMD EPYC).", "rev-vdW-DF2 search for a saddle and its ends in our DFT code, with the learned potential PET-MAD choosing the steps, 2 runs (111 atoms): 1,213 to 1,500 s each on 16 vCPUs (AMD EPYC, Intel Xeon).", "rev-vdW-DF2 relaxation of a slab in our DFT code (96 atoms): 72 s on 16 vCPUs (Intel Xeon).", "rev-vdW-DF2 single point on a slab in our DFT code, with a search for lower electronic states, 2 runs (96 atoms): 53 to 339 s each on 16 vCPUs (AMD EPYC, Intel Xeon).", "r²SCAN+rVV10 single point on a slab in our DFT code, with a search for lower electronic states (96 atoms): 141 s on 16 vCPUs (AMD EPYC).", "optB88-vdW single point on a slab in our DFT code, with a search for lower electronic states (96 atoms): 53 s on 16 vCPUs (AMD EPYC).", "RPBE single point on a slab in our DFT code, with a search for lower electronic states (96 atoms): 125 s on 16 vCPUs (Intel Xeon).", "searches for saddles and their ends with a learned potential, and not DFT (111 atoms): 21 s on one shared H100.", "rev-vdW-DF2 single point on a slab in our DFT code, with a search for lower electronic states (111 atoms): 196 s on 32 vCPUs (AMD EPYC).", "r²SCAN+rVV10 single point on a slab in our DFT code, with a search for lower electronic states (111 atoms): 408 s on 32 vCPUs (Intel Xeon).", "optB88-vdW single point on a slab in our DFT code, with a search for lower electronic states (111 atoms): 296 s on 32 vCPUs (Intel Xeon).", "RPBE single point on a slab in our DFT code, with a search for lower electronic states (111 atoms): 236 s on 32 vCPUs (Intel Xeon).", "rev-vdW-DF2 force constants of an adsorbate by finite differences in our DFT code, 3 runs (111 atoms): 879 to 1,060 s each on 16 vCPUs (AMD EPYC)."]}